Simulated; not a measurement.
{"formula": "SrHfN2", "space_group": "R-3m", "property": "doping limits", "method": {"name": "r²SCAN supercells of the charged native defects, at one k-point, corrected for their size, and set against HSE06's band edges", "program": "VASP 6.6.1, with our DFT code for the band edges and the permittivity, and pydefect 0.10.1 for the correction", "known_error": "Where two crystals' limits differed by 0.75 eV or more, the one with the lower value had reached the higher measured carrier density in 26 of 26 p-type pairs, mostly against three oxides, and 36 of 47 n-type ones, and in wide gaps the limits can be too hopeful by 0.7 eV or more."}, "notes": ["The limits are from vacancies of Sr, Hf and N; interstitial Sr, Hf and N; the antisites N on Sr, N on Hf, Sr on N, Hf on N, Hf on Sr and Sr on Hf. Net charges are in brackets, with any spin. With its electrons paired, each is taken at its usual charges, or, if it has none, at growing charges of both signs, up to one that is too great for it, and beyond 4 only as far as its ions' full charges lead. Unpaired electrons are tried where one of those states has a level for them. A listed state needn't be the defect's stable one anywhere in the gap, and at a high charge may include carriers that the host traps beside it. The supercell has 64 atoms, and its images lie 9.7 Å apart. There, at one mean-value k-point, away from Γ, VASP relaxed 93 defect structures with PBEsol, and then, with r²SCAN, each defect's best at each charge that it held. A relaxation stops, often at its first step in the second functional, once it is predicted to gain under 4 meV more in the first or 8 meV in the second, and that gain is counted. One that runs out of steps may have up to 50 meV left. The size correction (after Kumagai and Oba) uses a static permittivity of 39 to 143 by axis.", "A limit is the Fermi level at which the first of these native defects costs nothing, and says nothing of whether a dopant dissolves or is shallow.", "The remaining notes are on the crystal's structure and ground state.", "A real form can lie above another if it is made at high pressure or temperature. DFT can also misrank two forms, as r²SCAN puts rutile above anatase, and hcp Co above bcc."], "caution": "The crystal's structure or ground state is in some doubt; see the notes after the results.", "structure": {"cell": {"a": 3.341, "c": 17.712}, "sites": [["Sr", "3a", 0, 0, 0], ["Hf", "3b", 0, 0, 0.5], ["N", "6c", 0, 0, 0.2328]], "relaxed_in": "r²SCAN", "starting_structure": "a calculated one from the Materials Project"}, "values": {"host_band_gap_eV": 1.19, "p_type_limit_above_valence_band_eV": 0.38, "n_type_limit_below_conduction_band_eV": -1.04, "growth_for_these_limits": "the best for each doping"}, "ground_state": {"method": "r²SCAN", "program": "our DFT code", "energy_above_hull_meV_per_atom": 17, "magnetic_order": "none"}, "notes_on_the_results": {"notes": ["Aligned by the mean electrostatic potential, HSE06's valence-band top lies 0.45 eV below r²SCAN's, and its conduction-band bottom 0.09 eV above r²SCAN's, whose gap is 0.65 eV with the supercell's settings. These values leave out spin–orbit coupling, which narrows the ground state's gap by 0.04 eV. The chemical potentials are bounded by the crystal's competing phases, calculated in our DFT code with r²SCAN at 0 K, and by N₂ at 1000 K and 1 bar, with free energies from CODATA and the NIST-JANAF tables. Any lower form of its own formula is ignored.", "p-type limit: 0.38 eV, counted from the valence-band top into the gap. With the Fermi level there, Hf on Sr (2+) costs nothing. This is in the growth that favours p-type doping most, with chemical potentials, counted from the elements at 0 K, of −0.65 eV for Sr, −3.69 eV for Hf and −1.03 eV for N, in equilibrium with N₂ gas at 1000 K and 1 bar and solid Sr₄HfN₄ from our own calculations. The limit depends on how stable solid Sr₄HfN₄ really is, for which only a predicted structure was used.", "In that growth, with the Fermi level at the valence-band top, the formation energies, in the order in which the donors would pin it, are −0.76 eV for Hf on Sr (2+), −1.11 eV for the N vacancy (3+), −0.55 eV for the N vacancy (2+, spin 1/2), 4.79 eV for Hf on N (7+), 4.28 eV for Hf on N (6+, spin 1/2), 3.60 eV for Sr on N (5+), 3.15 eV for interstitial Hf (4+), 2.45 eV for interstitial N (3+), 4.42 eV for Hf on N (5+), 1.02 eV for the N vacancy (+), 4.69 eV for Sr on N (4+, spin 1/2), 2.54 eV for interstitial N (2+, spin 1/2), 6.88 eV for Hf on N (4+, spin 1/2), 8.48 eV for Hf on N (3+), 2.89 eV for interstitial N (+, spin 1), 6.16 eV for N on Hf (2+, spin 1/2), 6.20 eV for interstitial Sr (2+), 4.29 eV for N on Sr (+) and 6.28 eV for N on Hf (+). Where a defect costs more at a greater charge, by these energies it never takes that charge with the Fermi level in the gap. Hf on Sr (2+) has 3 N at 2.05 Å, where Sr had 6 N at 2.63 Å (of which 3 N are now 2.84 Å away), and lies 0.4 Å off the site.", "n-type limit: −1.04 eV, counted from the conduction-band bottom into the gap, and so inside the band. Only with the Fermi level there would the Sr vacancy (2−) cost nothing. This is in the growth that favours n-type doping most, with chemical potentials, counted from the elements at 0 K, of 0.00 eV for Sr, −1.49 eV for Hf and −2.45 eV for N, in equilibrium with elemental Sr and solid SrHf₂N₃ from our own calculations.", "In that growth, with the Fermi level at the conduction-band bottom, the formation energies, in the order in which the acceptors would pin it, are 2.09 eV for the Sr vacancy (2−), 3.56 eV for Sr on Hf (2−), 7.56 eV for the Hf vacancy (4−), 6.51 eV for N on Sr (3−), 7.92 eV for the Hf vacancy (3−, spin 1/2), 13.31 eV for N on Hf (5−), 12.19 eV for N on Hf (4−, spin 1/2), 6.42 eV for N on Sr (2−, spin 1/2), 11.53 eV for N on Hf (3−, spin 1), 4.24 eV for Sr on Hf (−, spin 1/2), 4.89 eV for interstitial N (−), 11.44 eV for N on Hf (2−, spin 1/2), 6.48 eV for N on Sr (−, spin 1) and 11.28 eV for N on Hf (−). Where a defect costs more at a greater charge, by these energies it never takes that charge with the Fermi level in the gap. Around the Sr vacancy (2−), its 6 nearest N (at first 2.63 Å away) move about 0.1 Å outwards.", "N on Sr (3+), N on Sr (2+) and N on Hf (3+) are left out, since each doesn't hold that charge here, and takes electrons from the valence band or from distant atoms. Sr on N (+), Sr on N (3+), Hf on N (+), the N vacancy (3−), the N vacancy (−), the N vacancy (2−), interstitial N (3−), interstitial N (2−), N on Sr (5−), N on Sr (4−), N on Hf (7−), N on Hf (6−), Sr on N (−) and Hf on N (−) are left out, since each doesn't hold that charge here, and gives electrons to the conduction band or to distant atoms. Whether a defect holds a charge was tested only in PBEsol or r²SCAN, so a state that is left out might be held with the Fermi level between r²SCAN's band edge and HSE06's. Both limits lie beyond r²SCAN's own band edges, so such a state could pin the Fermi level sooner. A hole or an electron in a wide orbital that is made of a band's own states is taken to move with that band's edge from r²SCAN to HSE06. The formation energies above include that change, which is 0.17 eV for Hf on N (3+) and 0.09 eV for Hf on N (4+, spin 1/2). Far inside a band, a charge state that wasn't calculated can form first. So may one that the defect doesn't hold at the band's edge. Such a limit can therefore be too hopeful, by up to about 1 eV.", "The remaining notes are on the crystal's structure and ground state.", "The crystal lies 17 meV per atom above another structure of this formula, one from the Materials Project in space group P4/nmm.", "At its size, the gap in r²SCAN is typically 20 to 40% too narrow, by our tests, and can be under half the real one."]}, "run_times": {"this_property": ["Our DFT code, r²SCAN single point (4 atoms, 196 k-points): 7 s on 4 vCPUs (Intel Xeon).", "Our DFT code, HSE06 single point (4 atoms, 256 k-points): 21 s on 16 vCPUs (AMD EPYC).", "Our DFT code, r²SCAN single point with band energies (4 atoms, 432 k-points, bands at 4 k-points): 10 s on 4 vCPUs (Intel Xeon).", "Our DFT code, r²SCAN DFPT Γ-point phonons, permittivity and Born charges with their ground state (4 atoms, 400 k-points, 1,350-point k-mesh for the density and further k-points of its own for the field's response): 3.5 min on 4 vCPUs (AMD EPYC).", "pydefect, finite-size charge corrections, 129 runs: 2 to 4 s each on 4 vCPUs, summing to 5.2 min.", "Its runs, timed or not, include those on the perfect crystal, and any on an element, but not those behind its hull of competing phases."]}}